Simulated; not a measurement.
{"material": "amorphous SiO₂/largely crystalline HfO₂ with an oxide layer of Nd, at 3.6×10¹⁴ cations/cm²", "family": "thinner and thicker dipole layers between amorphous silica and largely crystalline hafnia", "design": {"dopant": "Nd", "codopant": null, "share": 50, "cations": 4}, "added_cations_1e14_per_cm2": {"Nd": 3.63}, "method": "Learned potentials made this structure. NEP89 quenched the two films, and PET-MAD relaxed them, and then, with every mass set to 25 u, melted the middle of the stack at 5000 K, held it at 3200 K for 4.5 ps, cooled it to 1400 K in 9 ps and then to 100 K, and relaxed it. r²SCAN in our DFT code at 500 eV (PAW, Γ point, dipole correction) then relaxed it for up to 12 steps, towards 0.12 eV/Å. Atoms tagged 0 stayed where the potentials put them, and those tagged 2 moved as one body. The undoped stacks' and crystalline oxides' values were calculated beforehand in our DFT code, with the same PAW files. A threshold shift is the vacuum step of a blank, which is the same stack with a layer of HfO₂, less this stack's. The learned potential is poor for open 4f shells, so it melted La in place of Nd, and only the DFT relaxation tells the two apart. There Nd is trivalent, with its 4f electrons held in the core, so their levels are left out of the gap. The blank's layer has as many cations as this one. What HSE06 adds to the blank is taken from a blank with eight. No cell was tested for whether bonds still join the silica to the hafnia.", "check_against_measurements": "At this dose the method failed its check. With La, Al and Y, mean shifts from the blank were 0.165 V off, where predicting no shift gives 0.166, though the three came out in the measured order. From the stack with no layer, which wasn't the check's zero, they were 0.05 V off. The measured values were interpolated or scaled from other doses, and the other elements and quantities are unchecked at this one. No measured shift was compared for Nd.", "limits": "There is no silicon channel, gate metal or fixed charge, and the layer was put at the interface by hand. The potentials have no explicit long-range electrostatics. PET-MAD's energies favour large dipoles more than r²SCAN's do, so it probably exaggerates differences between layers. The slab's free faces can set its gap. The melt's height is fixed by an assumed volume for each oxide, which the added thickness mostly repeats.", "note": "This is one small glass. Its step scatters from glass to glass by 0.6 to 1.2 V, depending on the layer, so only the mean of many is a prediction. A state's shares are as our DFT code divides it among the atoms, and another division would give other shares.", "caution": "Some of these results are doubtful; see the notes after them.", "zero_of_the_shifts": "The blank only adds HfO₂ to HfO₂, which should shift nothing, yet its vacuum step lies 0.21 ± 0.05 V from that of the stack with no layer, for an unknown cause. So the zero of these shifts is unsure by about that much, and those from the blank were mostly more negative than the measured ones.", "threshold_shift_of_all_cells_V": {"mean": -0.3, "standard_error": 0.073, "cells": 127, "mean_from_the_stack_with_no_layer": -0.086}, "r2SCAN": {"vacuum_step_hafnia_less_silica_eV": -2.289, "slab_gap_eV": 3.461, "highest_filled_state_shares": {"O": 0.95, "Si": 0.03, "Hf": 0.01, "Nd": 0.01}, "lowest_empty_state_shares": {"O": 0.4, "Si": 0.0, "Hf": 0.6, "Nd": 0.0}, "threshold_shift_V": 0.622, "largest_force_left_eV_per_angstrom": 0.117, "dopants": {"Nd": {"effective_coordination_number": 5.72, "oxygen_bond_angstrom": 2.43, "share_of_its_oxygens_on_Si": 0.63, "share_of_its_oxygens_on_Hf": 0.58}}, "Si_O_Si_bridges": 39, "oxygens_on_one_Si": 18, "O_O_bonds": 0}, "structure_from_the_learned_potentials": {"cell_angstrom": [10.5, 10.5, 28.0], "elements": "O O O Si O O Si O O Si Si Si O O Si Si O Si O Si O Si Si Si O O Si O Si O O O Si Si O O Si O O Si O O Si O O O O O O O O O O Si O Si Si O O Si O O O O O O O O Si O O O O O O O Hf Hf Hf Hf Hf Hf O Hf O Hf O O O O Hf O Hf O O O Hf O O Hf O O O O O O Hf Hf O O O O Hf Hf O O O O O O O O O O Hf O O O O O Hf Hf Hf Hf O Hf O Hf O O O O O Hf O Nd Nd O O Nd O O Nd O", "tags": "1001000010000011101111011111001000101000010000101111001100011000011101012112222121111112122211222211221111112121212121112122212122112222121212211111111111", "positions_angstrom": [[2.201, 2.48, 11.687], [1.394, 6.51, 7.46], [8.62, 4.161, 5.203], [8.774, 7.25, 15.89], [8.257, 10.079, 8.743], [5.277, 7.773, 5.675], [3.845, 8.242, 6.243], [9.301, 0.424, 6.641], [4.553, 6.385, 10.238], [4.896, 7.31, 8.953], [1.675, 0.043, 8.829], [8.517, 4.153, 8.331], [9.757, 8.275, 7.374], [2.667, 0.768, 7.792], [7.191, 9.31, 9.889], [6.246, 1.371, 11.288], [9.964, 3.273, 11.86], [6.628, 7.547, 6.529], [5.82, 6.728, 12.816], [3.194, 1.518, 10.858], [5.994, 4.475, 11.53], [2.548, 5.275, 13.761], [4.367, 3.67, 6.246], [6.845, 6.168, 14.017], [10.361, 8.506, 11.917], [9.223, 6.137, 11.765], [9.562, 7.482, 10.942], [2.93, 1.673, 15.184], [2.022, 5.938, 6.078], [6.277, 7.185, 8.096], [5.635, 8.747, 9.674], [3.202, 4.806, 6.111], [3.911, 0.792, 6.781], [8.727, 9.536, 7.292], [6.324, 2.204, 9.86], [3.847, 7.892, 7.847], [3.959, 0.391, 15.408], [3.892, 2.138, 5.823], [4.679, 3.568, 7.835], [0.535, 7.675, 8.181], [0.061, 2.708, 6.372], [6.961, 10.456, 11.032], [7.195, 4.681, 5.873], [7.486, 8.92, 6.461], [1.434, 8.998, 8.425], [0.747, 5.16, 5.361], [4.434, 0.308, 16.976], [3.81, 9.864, 6.0], [7.978, 7.277, 14.483], [4.6, 1.244, 11.721], [8.609, 5.826, 16.782], [3.763, 2.34, 9.628], [7.202, 4.192, 7.411], [10.064, 4.243, 6.023], [10.487, 7.158, 9.617], [5.045, 5.734, 11.717], [5.148, 2.332, 8.764], [7.341, 6.294, 5.812], [0.371, 0.977, 8.627], [0.86, 2.894, 12.552], [2.345, 0.214, 10.328], [2.702, 7.331, 5.488], [9.688, 4.899, 7.474], [8.979, 2.593, 8.448], [5.714, 4.137, 5.395], [2.126, 6.813, 14.015], [3.691, 5.198, 12.537], [8.203, 4.728, 9.756], [9.943, 1.676, 7.496], [7.617, 4.844, 13.564], [5.21, 1.019, 7.777], [3.161, 9.5, 15.01], [9.978, 0.914, 22.797], [7.893, 3.326, 17.806], [9.904, 0.019, 19.185], [1.229, 3.307, 20.781], [2.981, 4.725, 21.262], [1.228, 2.062, 22.369], [8.234, 7.307, 22.372], [9.818, 4.029, 17.352], [6.481, 4.726, 21.262], [8.273, 1.574, 18.856], [6.453, 7.963, 18.919], [8.207, 7.004, 18.793], [10.163, 7.902, 18.512], [9.813, 9.645, 17.182], [2.754, 2.533, 18.539], [8.24, 8.556, 20.79], [6.963, 2.127, 12.522], [1.23, 5.835, 20.982], [9.981, 9.971, 21.275], [1.232, 8.556, 20.789], [1.261, 1.298, 18.956], [10.018, 5.322, 19.077], [9.984, 8.603, 22.751], [2.98, 8.605, 22.745], [8.23, 2.06, 22.367], [2.978, 3.357, 22.737], [4.866, 3.231, 17.579], [8.291, 4.402, 11.705], [9.979, 3.356, 22.742], [4.729, 0.586, 20.978], [10.241, 7.916, 15.697], [4.605, 5.796, 17.39], [6.402, 0.97, 19.22], [1.691, 5.994, 17.085], [4.848, 6.87, 19.081], [2.985, 4.242, 17.381], [4.732, 5.839, 20.974], [2.96, 0.116, 19.284], [6.478, 3.356, 22.733], [1.024, 0.435, 17.17], [2.978, 9.973, 21.271], [4.503, 1.351, 18.608], [2.985, 6.162, 22.79], [6.494, 3.152, 15.442], [8.232, 0.583, 20.983], [10.142, 2.555, 18.695], [9.553, 2.78, 15.685], [3.111, 7.75, 18.498], [2.98, 0.916, 22.793], [8.137, 8.247, 17.026], [1.228, 0.584, 20.984], [4.727, 3.313, 20.778], [6.479, 9.974, 21.27], [3.336, 4.76, 15.124], [6.482, 6.163, 22.789], [0.643, 1.608, 13.519], [8.236, 3.307, 20.781], [8.232, 5.836, 20.978], [0.822, 1.728, 15.519], [6.318, 4.472, 16.964], [4.728, 2.062, 22.363], [4.733, 7.309, 22.368], [9.98, 6.161, 22.794], [9.981, 4.722, 21.266], [8.321, 0.514, 17.179], [1.232, 7.308, 22.373], [10.033, 10.494, 15.236], [6.483, 8.605, 22.742], [5.981, 5.874, 15.358], [4.731, 8.561, 20.786], [6.477, 0.916, 22.791], [1.336, 6.746, 18.86], [1.212, 3.434, 16.698], [7.84, 1.359, 14.906], [3.487, 7.305, 15.922], [8.131, 8.132, 10.472], [6.631, 5.429, 19.014], [0.819, 8.966, 13.794], [2.861, 5.148, 19.233], [1.389, 4.2, 13.414], [4.945, 3.02, 13.796], [5.299, 0.782, 14.562]]}, "structure_after_r2SCAN": {"cell_angstrom": [10.5, 10.5, 28.0], "elements": "O O O Si O O Si O O Si Si Si O O Si Si O Si O Si O Si Si Si O O Si O Si O O O Si Si O O Si O O Si O O Si O O O O O O O O O O Si O Si Si O O Si O O O O O O O O Si O O O O O O O Hf Hf Hf Hf Hf Hf O Hf O Hf O O O O Hf O Hf O O O Hf O O Hf O O O O O O Hf Hf O O O O Hf Hf O O O O O O O O O O Hf O O O O O Hf Hf Hf Hf O Hf O Hf O O O O O Hf O Nd Nd O O Nd O O Nd O", "tags": "1001000010000011101111011111001000101000010000101111001100011000011101012112222121111112122211222211221111112121212121112122212122112222121212211111111111", "positions_angstrom": [[2.243, 2.553, 11.64], [1.394, 6.51, 7.46], [8.62, 4.161, 5.203], [8.642, 7.399, 15.622], [8.257, 10.079, 8.743], [5.277, 7.773, 5.675], [3.845, 8.242, 6.243], [9.301, 0.424, 6.641], [4.485, 6.312, 10.14], [4.896, 7.31, 8.953], [1.675, 0.043, 8.829], [8.517, 4.153, 8.331], [9.757, 8.275, 7.374], [2.667, 0.768, 7.792], [7.188, 9.291, 9.877], [6.252, 1.36, 11.254], [9.934, 3.297, 11.663], [6.628, 7.547, 6.529], [5.71, 6.774, 12.59], [3.19, 1.531, 10.822], [5.832, 4.382, 11.554], [2.425, 5.322, 13.611], [4.367, 3.67, 6.246], [6.724, 6.304, 13.816], [10.337, 8.53, 11.833], [9.244, 6.12, 11.72], [9.554, 7.473, 10.899], [2.84, 1.747, 14.946], [2.022, 5.938, 6.078], [6.277, 7.185, 8.096], [5.621, 8.719, 9.701], [3.202, 4.806, 6.111], [3.911, 0.792, 6.781], [8.727, 9.536, 7.292], [6.332, 2.204, 9.846], [3.847, 7.892, 7.847], [3.867, 0.468, 15.203], [3.892, 2.138, 5.823], [4.679, 3.568, 7.835], [0.535, 7.675, 8.181], [0.061, 2.708, 6.372], [6.952, 10.441, 11.022], [7.195, 4.681, 5.873], [7.486, 8.92, 6.461], [1.434, 8.998, 8.425], [0.747, 5.16, 5.361], [4.321, 0.417, 16.774], [3.81, 9.864, 6.0], [7.82, 7.462, 14.235], [4.597, 1.252, 11.683], [8.473, 5.975, 16.514], [3.756, 2.348, 9.6], [7.202, 4.192, 7.411], [10.064, 4.243, 6.023], [10.488, 7.123, 9.596], [4.931, 5.692, 11.608], [5.148, 2.332, 8.764], [7.341, 6.294, 5.812], [0.371, 0.977, 8.627], [0.816, 2.933, 12.381], [2.333, 0.227, 10.335], [2.702, 7.331, 5.488], [9.688, 4.899, 7.474], [8.979, 2.593, 8.448], [5.714, 4.137, 5.395], [2.038, 6.873, 13.859], [3.551, 5.206, 12.4], [8.118, 4.75, 9.734], [9.943, 1.676, 7.496], [7.558, 4.989, 13.462], [5.21, 1.019, 7.777], [3.084, 9.561, 14.816], [9.831, 1.136, 22.519], [7.75, 3.456, 17.52], [9.755, 0.182, 18.913], [1.082, 3.53, 20.503], [2.834, 4.947, 20.984], [1.082, 2.284, 22.09], [8.088, 7.529, 22.094], [9.68, 4.151, 17.077], [6.334, 4.948, 20.983], [8.129, 1.717, 18.589], [6.335, 8.076, 18.631], [8.094, 7.123, 18.51], [10.03, 8.049, 18.247], [9.659, 9.797, 16.924], [2.639, 2.696, 18.357], [8.093, 8.778, 20.511], [6.952, 2.143, 12.485], [1.084, 6.057, 20.703], [9.835, 10.193, 20.997], [1.085, 8.779, 20.51], [1.126, 1.469, 18.676], [9.868, 5.484, 18.798], [9.838, 8.825, 22.473], [2.833, 8.827, 22.467], [8.083, 2.282, 22.089], [2.832, 3.58, 22.459], [4.737, 3.332, 17.334], [8.261, 4.425, 11.66], [9.832, 3.578, 22.464], [4.583, 0.809, 20.7], [10.123, 8.028, 15.45], [4.476, 5.881, 17.16], [6.272, 1.075, 18.979], [1.579, 6.117, 16.788], [4.717, 7.025, 18.799], [2.862, 4.353, 17.143], [4.585, 6.061, 20.696], [2.801, 0.27, 19.012], [6.331, 3.578, 22.454], [0.894, 0.564, 16.916], [2.831, 10.195, 20.993], [4.37, 1.493, 18.375], [2.838, 6.384, 22.512], [6.312, 3.313, 15.182], [8.085, 0.805, 20.704], [9.983, 2.71, 18.45], [9.432, 2.895, 15.424], [2.999, 7.902, 18.154], [2.833, 1.139, 22.515], [8.005, 8.4, 16.754], [1.081, 0.807, 20.706], [4.581, 3.535, 20.5], [6.333, 10.196, 20.992], [3.249, 4.797, 14.944], [6.335, 6.385, 22.511], [0.579, 1.621, 13.298], [8.089, 3.53, 20.502], [8.086, 6.058, 20.7], [0.691, 1.835, 15.275], [6.17, 4.591, 16.695], [4.582, 2.285, 22.084], [4.586, 7.531, 22.09], [9.834, 6.383, 22.516], [9.835, 4.944, 20.988], [8.156, 0.65, 16.927], [1.085, 7.53, 22.095], [9.896, 10.602, 14.999], [6.336, 8.827, 22.464], [5.82, 6.099, 15.152], [4.584, 8.783, 20.508], [6.331, 1.138, 22.513], [1.221, 6.903, 18.536], [1.086, 3.525, 16.491], [7.65, 1.498, 14.745], [3.442, 7.349, 15.672], [8.11, 8.092, 10.434], [6.488, 5.552, 18.776], [0.774, 9.052, 13.682], [2.713, 5.339, 18.967], [1.254, 4.244, 13.297], [4.77, 3.041, 13.563], [5.231, 0.846, 14.392]]}, "notes_on_the_results": {"known_limit": "Where our DFT code holds a lanthanide's 4f shell in the core, it uses pslibrary's PAW files with an added f projector. That projector was set by agreement with VASP, so a repeat in VASP isn't wholly independent. "}, "run_times": ["melt and quench of 2 cells with the learned potential PET-MAD, 64 runs (154 atoms): 2,499 to 5,071 s each on 4 vCPUs (AMD EPYC, Intel Xeon).", "r²SCAN relaxation in our DFT code, 127 runs (154 atoms): 107 to 627 s each on 16 vCPUs (AMD EPYC, Intel Xeon).", "HSE06 single point in our DFT code, 4 runs (154 atoms): 523 to 857 s each on 16 vCPUs (AMD EPYC, Intel Xeon)."]}